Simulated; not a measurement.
{"formula": "Gd0.875Y0.125AlO3", "space_group": "Pnma", "property": "random alloy", "of": {"alloy": "Gd1-xYxAlO3", "x": 0.125}, "method": {"name": "r²SCAN on a special quasirandom cell of 80 atoms, at 0 K and without the entropy of mixing; the gap is HSE06's without spin–orbit coupling, from that cell's highest filled level to its lowest empty one", "program": "The DFT code, and icet 4.0 for the arrangement"}, "notes": ["The gap is that of one small arrangement, whose outermost levels may lie on a few atoms, so it can differ in a larger cell.", "In our tests two codes' mixing energies differed by up to 1.3 meV per atom, which here would be 0.06 eV in the interaction parameter.", "r²SCAN can choose the wrong magnetic order for an end member, or give one to a crystal that really has none.", "The cell holds only 2 Y atoms, so it is a rough stand-in for a random alloy.", "Our list of phases has no other structure of this formula, so none was compared."], "values": {"band_gap_eV": 6.9, "mixing_energy_meV_per_atom": 0.7, "interaction_parameter_eV_per_shared_site": 0.033, "formation_energy_eV_per_atom": -3.585, "net_spin_moment_μB_per_atom": 0.0, "mean_sizes_of_spin_moments_in_atomic_spheres_μB": {"Gd": 6.86}, "density_g_per_cm3": 7.18, "volume_Å3_per_atom": 10.34, "volume_above_vegards_law_percent": 0.0}, "structure": {"cell": {"a": 5.31, "b": 7.436, "c": 5.239}, "sites": [[{"Gd": 0.875, "Y": 0.125}, "4c", 0.0414, 0.25, 0.4906], ["Al", "4a", 0, 0, 0], ["O", "4c", 0.484, 0.25, 0.5754], ["O", "8d", 0.2136, 0.5401, 0.714]], "relaxed_in": "r²SCAN", "starting_structure": "one between the relaxed GdAlO3 and YAlO3, both begun in the structure of GdAlO3, which is a measured one from the Crystallography Open Database"}, "ground_state": {"method": "r²SCAN", "program": "dft", "energy_above_hull_meV_per_atom": 1}, "notes_on_the_results": {"notes": ["The cell's spins were started in the antiferromagnetic order that was found for GdAlO3. No other start was tried, so a lower state may exist, and a real alloy's spins may be disordered. The mixing energy is taken from each end member's own lowest state, which for YAlO3 has no moments.", "The search for the arrangement kept half of the Y atoms on the sites of each direction of spin, as a random alloy has them on average.", "The structure is the supercell's average, in GdAlO3's symmetry, and the atoms lie up to 0.04 Å from its sites. A learned potential took the relaxation's first steps, and DFT finished it.", "The formation energy is relative to ferromagnetic hcp Gd, hcp Y (ferromagnetic in r²SCAN, unlike the real metal; the moments lower it by about 40 meV per atom), fcc Al and O₂ molecules."], "on_the_method": {"known_error": "In our tests on 19 crystals other than halides to which it gave over 6 eV, HSE06 missed the measured gap, mostly an edge of absorption, by 0.65 eV on average, and was usually too narrow."}}, "run_times": {"this_property": ["r²SCAN single point, 13 runs (20 atoms): from 13 s (54 k-points, spin-polarised, light settings) to 69 s (200 k-points, spin-polarised) on 4 vCPUs, summing to 4.5 min.", "r²SCAN single point, 10 runs (spin-polarised): from 7 s (40 atoms, 3×3×3 k-mesh, light settings) to 5.1 min (80 atoms, 48 k-points) on 16 vCPUs, summing to 6.7 min.", "r²SCAN relaxation, 3 runs: from 8 s (20 atoms, 54 k-points, spin-polarised, 6 steps) to 3.8 min (80 atoms, 3×3×3 k-mesh, spin-polarised, 5 steps) on 16 vCPUs, summing to 4.1 min.", "r²SCAN single point with band energies, 4 runs: from 8 s (20 atoms, 54 k-points, bands at 80 k-points) to 4.9 min (80 atoms, 48 k-points, bands at 37 k-points, spin-polarised) on 16 vCPUs, summing to 10 min.", "r²SCAN single point with band energies, 3 runs (20 atoms): from 16 s (54 k-points, bands at 12 k-points) to 2.5 min (200 k-points, bands at 18 k-points, spin-polarised) on 4 vCPUs, summing to 4.5 min.", "The learned potential PET-MAD, first guess at the structure, which DFT may not use (20 atoms): 11 s on 4 vCPUs (Intel Xeon).", "The learned potential PET-OMat, relaxations of the shaken end members, with the choice of their supercell (80 atoms): 16 s on 4 vCPUs (Intel Xeon).", "icet and the learned potential PET-OMat, search for a special quasirandom structure, and its relaxation to start DFT from, 2 runs (80 atoms): 22 to 34 s each on 4 vCPUs.", "HSE06 single point with band energies (80 atoms, 8 k-points, bands at 1 k-point, spin-polarised): 6.8 min on 32 vCPUs (Intel Xeon).", "Together these used 9.9 vCPU-hours.", "Its runs, timed or not, include those on its pure end members."]}}